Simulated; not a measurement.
{"formula": "CuAl3P2Se2", "space_group": "P-4m2", "property": "core-level binding energy in X-ray photoemission", "of": {"line": "P 2p3/2"}, "method": {"name": "HSE06 without the valence electrons' spin–orbit coupling, with a core electron taken out of one atom in a supercell of 64 atoms, and the valence electrons relaxed (ΔSCF)", "program": "dft", "known_error": "In our tests without moments, this calculation in HSE06 missed 25 measured lines of B to Ti by 0.45 eV on average, mostly on the low side."}, "notes": ["The hole leaves the supercell charged. The DFT code adds 0.26 eV for its periodic images, with the electrons' permittivity of 7.1 to 7.4 that it gives in r²SCAN.", "Counted from the valence band's top, an energy tells as much of that top as of the atom's charge, and a spectrum that is counted from the Fermi level would lie higher.", "The energies are the calculation's own, with no measured line to set their scale. In the supercell, the DFT code's search for a lower state of the electrons was off. Satellites, vibrations and surfaces are left out.", "The remaining notes are on the crystal's structure and ground state.", "r²SCAN puts Cu's and Ag's filled d levels too high, so such a compound's gap is typically 0.6 to 1.1 eV too narrow, and can close."], "structure": {"cell": {"a": 3.891, "c": 11.126}, "sites": [["Cu", "1a", 0, 0, 0], ["Al", "1d", 0, 0, 0.5], ["Al", "2f", 0.5, 0.5, 0.2558], ["P", "2g", 0, 0.5, 0.3773], ["Se", "2g", 0, 0.5, 0.8731]], "relaxed_in": "r²SCAN", "starting_structure": "a calculated one, made by putting other elements into a structure from the Materials Project or the Crystallography Open Database and relaxing it with the learned potential PET-OMat"}, "values": {"binding_energy_from_the_valence_band_top_eV": 128.12, "counted_from": "the valence band's top"}, "ground_state": {"method": "r²SCAN", "program": "dft", "energy_above_hull_meV_per_atom": 6, "magnetic_order": "none"}, "notes_on_the_results": {"notes": ["The same calculation in plain r²SCAN gives 130.53 eV. Part of that difference is the core's own, and alike in all of the element's crystals."]}, "run_times": {"this_property": ["HSE06 single point (8 atoms, 64 k-points): 14 s on 16 vCPUs (AMD EPYC).", "r²SCAN DFPT permittivity and Born charges with their ground state (8 atoms, 196 k-points, further k-points of its own for the field's response): 20 s on 16 vCPUs (AMD EPYC).", "pydefect, image-charge correction: 2 s on 4 vCPUs (AMD EPYC).", "HSE06 ΔSCF core-level binding energy from a ground state and a spin-polarised core-hole run (64 atoms, 8 k-points): 25 min on 32 vCPUs (Intel Xeon).", "r²SCAN single point (8 atoms, 64 k-points): 8 s on 4 vCPUs (AMD EPYC).", "r²SCAN ΔSCF core-level binding energy from a ground state and a spin-polarised core-hole run (64 atoms, 8 k-points): 2.2 min on 16 vCPUs (AMD EPYC).", "Together these used 14 vCPU-hours."]}}